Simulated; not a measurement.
{"step": "cod* → cyclo[CCH2CH2CHCHCH2CH2CH]* + H*", "abbreviations": {"cod": "1,5-cyclooctadiene, C8H12"}, "face": "Ru(0001)", "about": "Part of a network of reactions for the thermal atomic layer deposition of Ru on itself. The slab was cut from the crystal at rev-vdW-DF2's lattice (a = 2.711, c = 4.276 Å), and is 6.4 Å thick, with its lowest 50% of atoms held. In rev-vdW-DF2's tests of this slab with Cl, CO and an adatom, a finer k-mesh than the energies' moved an energy of adsorption by up to 0.01 eV (0.5%), a wider cell (where the site was the same) by 0.01 eV (0.6%), and more held layers by 0.07 eV (3.3%), where the percentages are of those energies' mean size.", "method": "Plane-wave PAW DFT in our DFT code. rev-vdW-DF2 made the structures and vibrations, from starts that learned potentials proposed, and r²SCAN+rVV10, optB88-vdW and RPBE are single points on those structures. optB88-vdW is close kin to rev-vdW-DF2, so their agreement shows little, and RPBE has no dispersion, so it binds large fragments too weakly. A star marks what is adsorbed. Each fragment is alone in its cell on a clean face, where a film that grows is crowded and rough. Energies are electronic, with no zero-point energy unless they say so. The slab is Ru64, with its lowest 32 atoms held, in a cell of 1.02 nm² by 25 Å, with a dipole correction. Its k-mesh is 2×2 shifted for structures and 3×3 shifted for energies, which are extrapolated from a Gaussian smearing of 0.2 eV. Each energy had a search for lower electronic states. rev-vdW-DF2's also tested for a magnet, and the other methods have spin only where it found one. Wavenumbers are with the slab held still, so by the reduced mass the stretch of a bond to one of its atoms is too low, by up to about half where that atom is much the lighter. Reactants and products are each at their lowest found, and apart, from runs that aren't among those timed here. Free molecules and solids were relaxed in rev-vdW-DF2 too, in cells and meshes of their own, and each method has one cutoff for them and the slab. Atoms count as bonded within 1.22 times the sum of their covalent radii plus 0.1 Å, and hollows of different stacking aren't told apart.", "search": "The learned potential PET-MAD began 18 scans and 40 guesses with the bonds half made, and refined the lowest, which it also tried at 24 other places. Another learned potential climbed from 32 copies of the lowest tops. DFT tried 2 of the lowest paths, and a lower one may exist. Moves between sites and conformers are taken to be faster than the step. One calculator jumped between all these structures, which is the likely cause of any warning on its trajectory's energy.", "known_errors": ["Against 15 barriers of small molecules on Ru, Rh, Ir and NiAl, derived from measurements (three are those of functionals that match molecular beams, one of them RPBE), the mean absolute error was 0.41 eV (46% of the mean size) in rev-vdW-DF2, 0.50 (55%) in r²SCAN+rVV10, 0.35 (39%) in optB88-vdW and 0.16 (18%) in RPBE. On average rev-vdW-DF2 put the 7 from the gas 0.56 eV (77%) too low, the 5 splittings on the surface 0.29 eV (31%) too low and the 3 recombinations 0.28 eV (22%) too high. In rev-vdW-DF2, 29 differences between them of over 0.2 eV (0.87 on average) were 58% off, and 86% had the right sign. So rev-vdW-DF2 missed our pass mark (0.2 eV and 25%, with differences under 50% off and 85% right in sign). RPBE met it. Trends between faces are barely tested. No measured case had a halogen, a precursor or a large ligand, or was on Mo or a silicide.", "A random 162 steps were searched again on PET-MAD alone, about three times as hard and from another seed. In rev-vdW-DF2 its top was over 0.1 eV lower (about 14% of a typical barrier) in 24, and that much higher in 11. Only 10 of the lower ones were converged saddles that lead to the products, and those were at most 0.5 eV lower.", "As a test of the program alone, VASP made r²SCAN+rVV10 single points on the same structures for 1099 steps of smaller fragments without spin. Its barriers differed from our DFT code's by a mean 0.004 eV (0.6% of their mean size), and by at most 0.03."], "outcome": "The top is a saddle that was converged on DFT's forces, with a negative curvature along its mode. DFT relaxations from its two sides gave the structures before and after it. Those could stop at 0.05 eV/Å, so either may be a shelf and no true minimum.", "top_above_the_reactants_eV": {"rev-vdW-DF2": 0.15, "r²SCAN+rVV10": 0.15, "optB88-vdW": 0.2, "RPBE": 0.22, "range": "0.07 eV, 39% of their mean size (0.05 eV without RPBE)"}, "top_above_the_free_molecule_eV": {"rev-vdW-DF2": -2.21, "r²SCAN+rVV10": -2.7, "optB88-vdW": -1.84, "RPBE": 0.11, "range": "2.81 eV, 164% of their mean size (0.86 eV without RPBE)", "signs": "differ, but only by RPBE's"}, "reaction_energy_eV": {"rev-vdW-DF2": -0.43, "r²SCAN+rVV10": -0.47, "optB88-vdW": -0.38, "RPBE": -0.34, "range": "0.13 eV, 32% of their mean size (0.09 eV without RPBE)", "signs": "agree"}, "rates": {"about": "By transition-state theory, at kT/h over the highest in free energy of the top and the two sides, with no tunnelling, diffusion or count of equivalent paths. Where two fragments meet, a constant is per site, and is to be multiplied by both coverages. The adsorbate's atoms vibrate harmonically on a rigid slab, with imaginary modes and those under 50 cm⁻¹ raised to that, which understates the entropy of what is loosely bound.", "°C": [200, 300, 400], "forward": {"rev-vdW-DF2_zero_point_change_to_the_top_eV": -0.12, "rev-vdW-DF2_prefactor_over_the_top_at_300_°C_per_s": "8.1e+12", "log10_rate_constant_per_s": {"rev-vdW-DF2": [12.5, 12.6, 12.7], "r²SCAN+rVV10": [12.5, 12.6, 12.7], "optB88-vdW": [12.0, 12.2, 12.4], "RPBE": [11.8, 12.0, 12.2], "range": [0.7, 0.6, 0.5], "range_without_RPBE": [0.5, 0.4, 0.3]}}, "backward": {"rev-vdW-DF2_zero_point_change_to_the_top_eV": 0.0, "rev-vdW-DF2_prefactor_over_the_top_at_300_°C_per_s": "1.1e+13", "log10_rate_constant_per_s": {"rev-vdW-DF2": [6.7, 7.9, 8.7], "r²SCAN+rVV10": [6.3, 7.5, 8.4], "optB88-vdW": [6.8, 8.0, 8.7], "RPBE": [7.0, 8.1, 8.9], "range": [0.7, 0.6, 0.5], "range_without_RPBE": [0.5, 0.5, 0.3]}}, "from_the_gas": {"about": "Of an ideal gas that is trapped at every collision, and then either leaves or takes this step, on 15 sites a nm².", "collisions_per_site_and_s_at_10_Pa": [7800.0, 7100.0, 6500.0], "log10_chance_per_collision": {"rev-vdW-DF2": [0.0, 0.0, 0.0], "r²SCAN+rVV10": [0.0, 0.0, 0.0], "optB88-vdW": [0.0, 0.0, 0.0], "RPBE": [-4.9, -5.1, -5.2], "range": [4.9, 5.1, 5.2], "range_without_RPBE": [0.0, 0.0, 0.0]}}}, "in_rev-vdW-DF2": {"apart": {"cod*": "C to 2 Ru (×4); H to 1 Ru (×4)", "cyclo[CCH2CH2CHCHCH2CH2CH]*": "C to 2 Ru (×4); H to 1 Ru (×3)", "H*": "H to 3 Ru"}, "along_the_path": {"before": {"eV_against_the_top_on_the_structures_mesh": -0.16, "parting_C11–H12_Å": 1.18, "bonded": "C to 2 Ru (×4); H to 1 Ru (×4)"}, "top": {"eV_against_the_top_on_the_structures_mesh": 0.0, "parting_C11–H12_Å": 1.54, "bonded": "C to 2 Ru (×4); H to 1 Ru (×4)"}, "after": {"eV_against_the_top_on_the_structures_mesh": -0.58, "parting_C11–H12_Å": 2.69, "bonded": "C to 2 Ru (×4); H to 1 Ru (×3); H to 3 Ru"}}, "at_the_top": {"bonds_to_the_slab_Å": {"C1–Ru(s)": [2.2, 2.28], "H2–Ru(s)": [1.86], "C3–Ru(s)": [2.23, 2.32], "H4–Ru(s)": [1.9], "C11–Ru(s)": [2.08, 2.19], "H12–Ru(s)": [1.68], "C13–Ru(s)": [2.23, 2.33], "H14–Ru(s)": [1.88]}, "own_bonds_Å": {"C1–H2": 1.18, "C1–C3": 1.45, "C3–H4": 1.17, "C3–C5": 1.53, "C5–C8": 1.54, "C8–C11": 1.52, "C11–C13": 1.44, "C13–H14": 1.17, "C13–C15": 1.53, "C1–C18": 1.52, "C15–C18": 1.53}, "bader_charge_e": -0.64, "bader_charges_e": {"C1": -0.2, "C3": -0.2, "C5": 0.05, "C8": 0.04, "C11": -0.24, "C13": -0.19, "C15": 0.05, "C18": 0.04}, "work_function_eV": {"clean": 5.3, "with_it": 3.92}, "d_band_centre_of_the_bonded_atoms_when_clean_eV": -1.46, "largest_move_of_a_slab_atom_Å": 0.41, "wavenumbers_cm-1": "784i 91 123 145 166 199 227 251 305 320 337 422 463 503 520 574 657 671 771 792 820 828 861 919 937 978 1003 1008 1024 1082 1129 1135 1167 1194 1200 1222 1266 1269 1291 1302 1308 1354 1378 1402 1411 1415 1424 1443 1790 2120 2191 2220 2842 2870 2900 2902 2927 2933 2977 2980", "structure_Å": "C1 0.00 0.00 1.97; H2 -0.73 0.92 1.86; C3 -0.74 -1.25 2.02; H4 -1.88 -1.06 1.90; C5 -0.53 -2.27 3.14; H6 -1.48 -2.80 3.31; H7 -0.30 -1.72 4.08; C8 0.57 -3.30 2.83; H9 0.10 -4.21 2.41; H10 1.08 -3.63 3.75; C11 1.59 -2.79 1.83; H12 2.56 -3.98 1.68; C13 2.34 -1.58 2.01; H14 3.48 -1.74 1.86; C15 2.15 -0.65 3.21; H16 3.10 -0.15 3.42; H17 1.91 -1.27 4.09; C18 1.06 0.41 2.98; H19 1.54 1.33 2.59; H20 0.59 0.70 3.94; Ru(s) -0.52 1.03 0.01; Ru(s) 0.80 -1.33 0.41; Ru(s) -1.92 -1.40 0.03; Ru(s) 2.18 -3.73 0.07; Ru(s) 3.53 -1.34 0.02"}}, "notes": ["No barrier was sought between the gas and its adsorbed state."], "run_times": ["a search for a fragment's poses with the learned potential PET-MAD (84 atoms): 471 s on 16 vCPUs (Intel Xeon).", "a search for a step's saddles with the learned potential PET-MAD (84 atoms): 372 s on 16 vCPUs (AMD EPYC).", "rev-vdW-DF2 search for a saddle and its ends in our DFT code, with the learned potential PET-MAD choosing the steps (84 atoms): 410 s on 16 vCPUs (AMD EPYC).", "rev-vdW-DF2 relaxation of a slab in our DFT code (64 atoms): 29 s on 16 vCPUs (AMD EPYC).", "rev-vdW-DF2 single point on a slab in our DFT code, with a search for lower electronic states, 3 runs (64 to 84 atoms): 18 to 804 s each on 16 vCPUs (AMD EPYC, Intel Xeon).", "r²SCAN+rVV10 single point on a slab in our DFT code, with a search for lower electronic states, 2 runs (64 to 84 atoms): 115 to 159 s each on 16 vCPUs (AMD EPYC).", "optB88-vdW single point on a slab in our DFT code, with a search for lower electronic states, 2 runs (64 to 84 atoms): 35 to 79 s each on 16 vCPUs (AMD EPYC, Intel Xeon).", "RPBE single point on a slab in our DFT code, with a search for lower electronic states, 2 runs (64 to 84 atoms): 31 to 93 s each on 16 vCPUs (AMD EPYC, Intel Xeon).", "searches for saddles and their ends with a learned potential, and not DFT (84 atoms): 18 s on one shared H100.", "rev-vdW-DF2 force constants of an adsorbate by finite differences in our DFT code, 4 runs (84 atoms): 643 to 1,330 s each on 16 vCPUs (AMD EPYC, Intel Xeon)."]}